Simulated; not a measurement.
{"step": "CF2* → CF* + F*", "face": "Co(0001)", "about": "Part of a network of reactions for the thermal atomic layer deposition of Co on itself. The slab was cut from the crystal at rev-vdW-DF2's lattice (a = 2.478, c = 4.003 Å), and is 6.0 Å thick, with its lowest 50% of atoms held. It's a magnet in rev-vdW-DF2, with up to 1.7 μB on an atom, and the learned potentials that proposed its structures take no spin. In rev-vdW-DF2's tests of this slab with Cl, CO and an adatom, a finer k-mesh than the energies' moved an energy of adsorption by up to 0.02 eV (1.2%), a wider cell (where the site was the same) by 0.01 eV (0.7%), and more held layers by 0.02 eV (0.9%), where the percentages are of those energies' mean size. r²SCAN+rVV10 makes the clean slab a stronger magnet than rev-vdW-DF2 does (1.80 μB an atom against 1.67), and can stand apart on it: counted from CH₄ and H₂, it puts a C atom 0.67 eV higher, against at most 0.13 on the pure metals without spin.", "method": "Plane-wave PAW DFT in our DFT code. rev-vdW-DF2 made the structures and vibrations, from starts that learned potentials proposed, and r²SCAN+rVV10, optB88-vdW and RPBE are single points on those structures. optB88-vdW is close kin to rev-vdW-DF2, so their agreement shows little, and RPBE has no dispersion, so it binds large fragments too weakly. A star marks what is adsorbed. Each fragment is alone in its cell on a clean face, where a film that grows is crowded and rough. Energies are electronic, with no zero-point energy unless they say so. The slab is Co64, with its lowest 32 atoms held, in a cell of 0.85 nm² by 22.5 Å, with a dipole correction. Its k-mesh is 2×2 shifted for structures and 3×3 shifted for energies, which are extrapolated from a Gaussian smearing of 0.2 eV. Each energy had a search for lower electronic states. rev-vdW-DF2's also tested for a magnet, and the other methods have spin only where it found one. Wavenumbers are with the slab held still, so by the reduced mass the stretch of a bond to one of its atoms is too low, by up to about half where that atom is much the lighter. Reactants and products are each at their lowest found, and apart, from runs that aren't among those timed here. Atoms count as bonded within 1.22 times the sum of their covalent radii plus 0.1 Å, and hollows of different stacking aren't told apart.", "search": "The learned potential PET-MAD began 18 scans and 40 guesses with the bonds half made, and refined the lowest, which it also tried at 24 other places. Another learned potential climbed from 32 copies of the lowest tops. DFT tried 1 of the lowest paths, and a lower one may exist. Moves between sites and conformers are taken to be faster than the step. One calculator jumped between all these structures, which is the likely cause of any warning on its trajectory's energy.", "known_errors": ["Against 15 barriers of small molecules on Ru, Rh, Ir and NiAl, derived from measurements (three are those of functionals that match molecular beams, one of them RPBE), the mean absolute error was 0.41 eV (46% of the mean size) in rev-vdW-DF2, 0.50 (55%) in r²SCAN+rVV10, 0.35 (39%) in optB88-vdW and 0.16 (18%) in RPBE. On average rev-vdW-DF2 put the 7 from the gas 0.56 eV (77%) too low, the 5 splittings on the surface 0.29 eV (31%) too low and the 3 recombinations 0.28 eV (22%) too high. In rev-vdW-DF2, 29 differences between them of over 0.2 eV (0.87 on average) were 58% off, and 86% had the right sign. So rev-vdW-DF2 missed our pass mark (0.2 eV and 25%, with differences under 50% off and 85% right in sign). RPBE met it. Trends between faces are barely tested. No measured case had a halogen, a precursor or a large ligand, or was on Mo or a silicide.", "A random 162 steps were searched again on PET-MAD alone, about three times as hard and from another seed. In rev-vdW-DF2 its top was over 0.1 eV lower (about 14% of a typical barrier) in 24, and that much higher in 11. Only 10 of the lower ones were converged saddles that lead to the products, and those were at most 0.5 eV lower.", "As a test of the program alone, VASP made r²SCAN+rVV10 single points on the same structures for 1099 steps of smaller fragments without spin. Its barriers differed from our DFT code's by a mean 0.004 eV (0.6% of their mean size), and by at most 0.03."], "outcome": "The top is a saddle that was converged on DFT's forces, with a negative curvature along its mode. DFT relaxations from its two sides gave the structures before and after it. Those could stop at 0.05 eV/Å, so either may be a shelf and no true minimum.", "top_above_the_reactants_eV": {"rev-vdW-DF2": 0.2, "r²SCAN+rVV10": 0.27, "optB88-vdW": 0.19, "RPBE": 0.28, "range": "0.09 eV, 38% of their mean size (0.08 eV without RPBE)"}, "reaction_energy_eV": {"rev-vdW-DF2": -1.28, "r²SCAN+rVV10": -1.38, "optB88-vdW": -1.29, "RPBE": -1.12, "range": "0.26 eV, 21% of their mean size (0.10 eV without RPBE)", "signs": "agree"}, "rates": {"about": "By transition-state theory, at kT/h over the highest in free energy of the top and the two sides, with no tunnelling, diffusion or count of equivalent paths. Where two fragments meet, a constant is per site, and is to be multiplied by both coverages. The adsorbate's atoms vibrate harmonically on a rigid slab, with imaginary modes and those under 50 cm⁻¹ raised to that, which understates the entropy of what is loosely bound.", "°C": [200, 300, 400], "forward": {"rev-vdW-DF2_zero_point_change_to_the_top_eV": -0.03, "rev-vdW-DF2_prefactor_over_the_top_at_300_°C_per_s": "4.2e+12", "log10_rate_constant_per_s": {"rev-vdW-DF2": [10.8, 11.1, 11.4], "r²SCAN+rVV10": [10.1, 10.6, 10.9], "optB88-vdW": [10.9, 11.2, 11.5], "RPBE": [10.0, 10.5, 10.8], "range": [0.9, 0.7, 0.7], "range_without_RPBE": [0.8, 0.6, 0.6]}}, "backward": {"rev-vdW-DF2_zero_point_change_to_the_top_eV": -0.02, "rev-vdW-DF2_prefactor_over_the_top_at_300_°C_per_s": "1.0e+13", "log10_rate_constant_per_s": {"rev-vdW-DF2": [-2.6, 0.1, 2.0], "r²SCAN+rVV10": [-4.4, -1.4, 0.8], "optB88-vdW": [-2.6, 0.1, 2.1], "RPBE": [-1.8, 0.8, 2.6], "range": [2.6, 2.2, 1.8], "range_without_RPBE": [1.8, 1.5, 1.3]}}}, "in_rev-vdW-DF2": {"apart": {"CF2*": "C to 2 Co", "CF*": "C to 3 Co", "F*": "F to 3 Co"}, "along_the_path": {"before": {"eV_against_the_top_on_the_structures_mesh": -0.2, "parting_C2–F3_Å": 1.39, "bonded": "C to 2 Co"}, "top": {"eV_against_the_top_on_the_structures_mesh": 0.0, "parting_C2–F3_Å": 1.79, "bonded": "C to 2 Co; F to 1 Co"}, "after": {"eV_against_the_top_on_the_structures_mesh": -1.27, "parting_C2–F3_Å": 4.32, "bonded": "C to 3 Co; F to 3 Co"}}, "at_the_top": {"bonds_to_the_slab_Å": {"C2–Co(s)": [1.86, 1.86], "F3–Co(s)": [1.99]}, "own_bonds_Å": {"F1–C2": 1.31, "C2–F3": 1.79}, "bader_charge_e": -0.74, "bader_charges_e": {"F1": -0.63, "C2": 0.47, "F3": -0.58}, "work_function_eV": {"clean": 5.21, "with_it": 5.54}, "d_band_centre_of_the_bonded_atoms_when_clean_eV": -1.39, "moment_of_the_cell_μB": {"clean": 106.89, "with_it": 105.55}, "largest_move_of_a_slab_atom_Å": 0.08, "wavenumbers_cm-1": "321i 103 106 144 272 351 440 481 1151", "structure_Å": "F1 0.00 0.00 2.64; C2 0.00 0.53 1.44; F3 0.00 2.23 2.00; Co(s) -1.25 0.47 0.06; Co(s) 1.25 0.46 0.06; Co(s) 0.00 2.69 0.06"}}, "run_times": ["a search for a fragment's poses with the learned potential PET-MAD (67 atoms): 394 s on 16 vCPUs (AMD EPYC).", "a search for a step's saddles with the learned potential PET-MAD (67 atoms): 598 s on 16 vCPUs (Intel Xeon).", "rev-vdW-DF2 search for a saddle and its ends in our DFT code, with the learned potential PET-MAD choosing the steps (67 atoms): 1,724 s on 16 vCPUs (Intel Xeon).", "rev-vdW-DF2 relaxation of a slab in our DFT code (64 atoms): 82 s on 16 vCPUs (Intel Xeon).", "rev-vdW-DF2 single point on a slab in our DFT code, with a search for lower electronic states, 3 runs (64 to 67 atoms): 138 to 294 s each on 16 vCPUs (AMD EPYC, Intel Xeon).", "r²SCAN+rVV10 single point on a slab in our DFT code, with a search for lower electronic states, 2 runs (64 to 67 atoms): 241 to 604 s each on 16 vCPUs (AMD EPYC, Intel Xeon).", "optB88-vdW single point on a slab in our DFT code, with a search for lower electronic states, 2 runs (64 to 67 atoms): 140 to 277 s each on 16 vCPUs (AMD EPYC, Intel Xeon).", "RPBE single point on a slab in our DFT code, with a search for lower electronic states, 2 runs (64 to 67 atoms): 124 to 134 s each on 16 vCPUs (AMD EPYC).", "searches for saddles and their ends with a learned potential, and not DFT (67 atoms): 18 s on one shared H100.", "rev-vdW-DF2 force constants of an adsorbate by finite differences in our DFT code (67 atoms): 332 s on 16 vCPUs (AMD EPYC)."]}